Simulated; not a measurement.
{"formula": "Ra2AlAmO5", "space_group": "P2_1", "property": "effective masses", "method": {"name": "r²SCAN without spin–orbit coupling or phonons, as the bare bands' conductivity masses, averaged over each edge's carriers at 300 K", "program": "The DFT code and BoltzTraP2 26.3.1"}, "notes": ["A carrier's mass is the harmonic mean over directions.", "The distance to the next band is the least at one k-point, among the states within 0.1 eV of the edge.", "A density-of-states mass is that of one band with both spins which would hold as many carriers.", "The moments are held in their order, which a real crystal may have lost at 300 K. Another order, even of nearly the same energy, can halve or double a heavy mass.", "Values are capped at 50 mₑ. A heavier mass is only rough, and the interpolation's noise can make it far too light.", "In reality an actinide's 5f bands are much changed by spin–orbit coupling and by correlation, which are left out, so the figures for any edge that is made of them are only a rough guide.", "Coordinates of k are in the reciprocal axes of the conventional cell.", "The remaining notes are on the crystal's structure and ground state.", "Nearly all the compounds of Am and Ra from which the hull is built are copies of like elements' compounds, so a missing competing phase is likelier than usual.", "A partly filled 5f shell has several states in r²SCAN, and a calculation can end in one that is up to 0.1 eV per atom above the lowest, with another gap and another ranking of the magnetic orders. In our tests against measurement, r²SCAN bound trivalent americium too weakly, by about 0.8 eV for each Am atom, and tetravalent by 0.4. So it can make americium divalent where it really isn't.", "The ground state's moments on americium are the spins alone, without the orbital moments that spin–orbit coupling brings. In trivalent americium, the usual kind, the orbital moment cancels the spin, so americium may really have no moment.", "r²SCAN puts the filled 5f levels of americium too high and the empty ones too low, so the real gap may be much wider than r²SCAN's, as it was by 1.5 to 2 eV in our tests of three dioxides.", "The ground state's two gaps alone don't show whether spin–orbit coupling has inverted the bands.", "With spin–orbit coupling a gap in r²SCAN is usually too narrow, unless the bands are inverted, so it needn't be nearer the real one than the gap without.", "r²SCAN can choose the wrong magnetic order, or give one to a crystal that really has none."], "caution": "Some of these results are doubtful; see the notes after them.", "values": {"electron_mass_mₑ": 15, "electron_masses_by_direction_mₑ": {"along b": 8.0, "at 4° from [10−1]": 20, "at 6° from [101]": 39}, "electron_density_of_states_mass_mₑ": 10, "effective_density_of_conduction_states_at_300_K_per_cm3": 8e+20, "conduction_bottom_at": "zone-boundary point k = (0.5, 0, −0.5)", "distance_to_the_next_conduction_band_of_its_spin_eV": 0.0, "distance_to_the_conduction_bottom_of_the_other_spin_eV": 0.82, "hole_mass_mₑ": "over 50", "hole_masses_by_direction_mₑ": {"along b": 45, "at 6° from the normal to the bc plane": "over 50", "at 6° from c": "over 50"}, "hole_density_of_states_mass_mₑ": 21, "effective_density_of_valence_states_at_300_K_per_cm3": 2.4e+21, "valence_top_at": "near k = (0, 0.36, 0.5)", "distance_to_the_next_valence_band_of_its_spin_eV": 0.0, "distance_to_the_valence_top_of_the_other_spin_eV": 2.72}, "structure": {"cell": {"a": 7.433, "b": 6.173, "c": 7.628, "beta": 116.93}, "sites": [["Ra", "2a", 0.1236, -0.0008, 0.3844], ["Ra", "2a", 0.3313, 0.5, 0.1318], ["Al", "2a", 0.1661, 0.9973, 0.8389], ["Am", "2a", 0.3937, 0.4999, 0.6478], ["O", "2a", 0.0952, 0.4973, 0.327], ["O", "2a", 0.2367, -0.0045, 0.0928], ["O", "2a", 0.2664, 0.763, 0.7762], ["O", "2a", 0.2672, 0.2296, 0.7783], ["O", "2a", 0.5005, 0.7559, 0.4957]], "relaxed_in": "r²SCAN", "starting_structure": "a guess, made by putting other elements into another crystal's structure, with its cell estimated from like compounds, by learned potentials and a fit to DFT's volumes"}, "ground_state": {"method": "r²SCAN", "program": "dft", "energy_above_hull_meV_per_atom": 0, "magnetic_order": "ferromagnetic", "kind_of_order_is_decided_in_this_method": false}, "notes_on_the_results": {"notes": ["Spin–orbit coupling, which is left out, takes much of r²SCAN's gap, so the real masses may be far from these, and even several times lighter.", "Holes, whose edge lies at a point near k = (0, 0.36, 0.5): 44.6 mₑ along b, 63 at 6° from the normal to the bc plane and 150 at 6° from c, with a harmonic mean of 66. Their density-of-states mass, that of one band with both spins which would hold as many carriers as all their valleys do, is 20.9 mₑ. At the edge's own wavevector, the next band of its spin lies 0.02 eV lower. Among the states within 0.1 eV of the edge, that vertical distance falls to zero. The other spin's edge lies about 2.72 eV lower.", "HSE06 puts the conduction bottom at Γ, so the electrons' masses may differ from these.", "HSE06 puts the valence top at Γ, so the holes' masses may differ from these.", "The gap of these bands, 0.67 eV, is well under HSE06's, 2.60, so their edges may be other states than the real ones, or have other shapes.", "The remaining notes are on the crystal's structure and ground state.", "The crystal's relaxation moved far from the starting structure.", "The magnetic order is undecided, since the lowest states are too close to rank with confidence."], "on_the_method": {"known_error": "We have no test on magnets or on bands as narrow as its electrons' and holes', whose masses depend strongly on the functional, and whose real carriers often hop as small polarons."}}, "run_times": {"this_property": ["r²SCAN single point with band energies, 6 runs (18 atoms, 120 k-points, spin-polarised): from 93 s (bands at 40 k-points) to 11 min (bands at 320 k-points) on 16 vCPUs, summing to 25 min.", "BoltzTraP2, band interpolation and Boltzmann transport (18 atoms, 8 bands, 348 irreducible k-points): 5 s on 4 vCPUs (Intel Xeon).", "Together these used 6.7 vCPU-hours."]}}